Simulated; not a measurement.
{"formula": "TiGe2", "space_group": "Fddd", "property": "dilute substitutional solute", "of": {"solute": "Fe"}, "method": {"name": "r²SCAN supercell, relaxed in a fixed cell and corrected for its strain", "program": "dft", "known_error": "In pure non-magnetic metals, plain r²SCAN missed 22 measured heats of solution by 0.13 eV on average and up to 0.5, 32 changes of volume by 0.6 Å³ and up to 3.8, with transition metals' the worst, and 18 bindings with a vacancy by 0.07 eV and up to 0.2, and all three heats at saturation were 0.3 to 0.7 eV too high; no compound was checked."}, "notes": ["One atom of Fe took the place of one of Ge or Ti in a supercell of 48 atoms that repeats every 10.0 Å, and the atoms were relaxed in the fixed cell. Each of two unlike sites was calculated.", "No site between the atoms was calculated. Each relaxation kept its starting symmetry, so a lower form with less would have been missed. Zero-point motion and the entropy of vibrations are left out.", "The remaining notes are on the crystal's structure and ground state.", "A real form can lie above another if it is made at high pressure or temperature. DFT can also misrank two forms, as r²SCAN puts rutile above anatase, and hcp Co above bcc."], "caution": "The crystal's structure or ground state is in some doubt; see the notes after the results.", "structure": {"origin_choice": 2, "cell": {"a": 5.031, "b": 8.618, "c": 8.755}, "sites": [["Ti", "8a", 0.125, 0.125, 0.125], ["Ge", "16f", 0.125, 0.4572, 0.125]], "relaxed_in": "r²SCAN", "starting_structure": "a calculated one from the Materials Project"}, "values": {"replaces": "Ge", "heat_of_solution_from_its_element_eV": 1.03, "chemical_potential_of_the_replaced_atom_for_that_heat_from_its_element_eV": 0.0, "heat_of_solution_at_saturation_eV": 1.24, "change_of_volume_Å3_per_solute_atom": -0.3, "solute_moment_μB": 3.0}, "ground_state": {"method": "r²SCAN", "program": "dft", "energy_above_hull_meV_per_atom": 48, "magnetic_order": "none"}, "notes_on_the_results": {"notes": ["Its heat of solution on Ge is 1.03 eV, counted from ferromagnetic bcc Fe (space group Im-3m). That is for the growth of the host that favours the solute most, with a chemical potential, counted from the element at 0 K, of 0.00 eV for Ge, in equilibrium with solid Ti₅Ge₄ from the Materials Project. It would be 1.13 eV on Ti, in the growth that favours each. At saturation the heat on Ge is 1.24 eV, with chemical potentials, counted from the elements at 0 K, of −0.21 eV for Fe and 0.00 eV for Ge, in equilibrium with solid TiFeGe from our own calculations. That heat depends on how stable solid TiFeGe really is, for which only a predicted structure was used. The higher that is, the less dissolves. The host lies 48 meV per atom above its competing phases, which set the chemical potentials. Its own atoms' are on average that much higher, and one element's may be several times that, which would shift the heats. r²SCAN puts the magnetic metal Fe too low in energy beside many of its compounds, so a heat that is counted from it may be some tenths of an eV too high, above all where the solute loses its moment.", "Relaxing moves the nearest atoms: 5 Ti by 0.04 Å outwards on average; 5 Ge by 0.13 Å inwards on average. By the cell's stress and the host's bulk modulus, each atom of Fe would shrink the crystal by 0.3 Å³, or 2% of a mean atom's volume. The Fe has a moment of 2.97 μB. A real solute's may fluctuate or be screened, which this calculation can't show, and its size and heat depend on it. The cell has a net moment of 2.93 μB, along the solute's.", "The remaining notes are on the crystal's structure and ground state.", "Another structure of this formula, one built by analogy with a form of HfGe₂, in space group Cmcm, lies 10 meV per atom below the crystal."]}, "run_times": {"this_property": ["Choice of a supercell: 3 s on 16 vCPUs (AMD EPYC).", "r²SCAN single point, 3 runs (6 atoms, 12×12×12 k-mesh): 22 to 30 s each on 4 vCPUs (AMD EPYC), summing to 79 s.", "r²SCAN single point, 4 runs (48 atoms, spin-polarised): from 52 s (3×3×3 k-mesh) to 5.2 min (6×6×6 k-mesh) on 16 vCPUs (AMD EPYC), summing to 12 min.", "r²SCAN relaxation in a fixed cell, 6 runs (48 atoms, 3×3×3 k-mesh): from 33 s (4 steps) to 3.1 min (spin-polarised, 5 steps) on 16 vCPUs (AMD EPYC), summing to 8.3 min.", "Together these used 5.6 vCPU-hours.", "Its runs, timed or not, include those on the perfect crystal, but not any shared ones behind its elements' energies and its competing phases."]}}